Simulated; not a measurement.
{"formula": "Ru2ZnSi", "space_group": "Cmcm", "property": "band gap", "method": {"name": "HSE06, without phonons or spin–orbit coupling", "program": "dft", "known_error": "In our tests HSE06 closed several narrow gaps, of up to 0.3 eV, and an optical one of 0.75 eV. A zero can also be false where the real crystal has a lower symmetry."}, "structure": {"cell": {"a": 6.014, "b": 8.346, "c": 4.087}, "sites": [["Ru", "8g", 0.2302, 0.126, 0.25], ["Zn", "4c", 0, 0.3886, 0.25], ["Si", "4c", 0, 0.8591, 0.25]], "relaxed_in": "r²SCAN", "starting_structure": "a calculated one from the Alexandria database"}, "values": {"band_gap_eV": 0.0}, "ground_state": {"method": "r²SCAN", "program": "dft", "energy_above_hull_meV_per_atom": 32, "band_gap_eV": 0.0, "magnetic_order": "none"}, "run_times": {"this_property": ["HSE06 single point with band energies (8 atoms, 216 k-points, bands at 10 k-points): 27 s on 16 vCPUs (Intel Xeon)."]}}